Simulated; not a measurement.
{"formula": "SrSbS2F", "space_group": "P-1", "property": "point defect", "of": {"defect": "Sn on Sb's site", "site": ["Sb", "2i", 0.2735, 0.5975, 0.6318]}, "method": {"name": "DD-RSH-CAM supercell at one k-point, with the atoms held where r²SCAN+rVV10 left them after a search in PBEsol, and corrected for its size", "program": "VASP 6.6.1, with our DFT code for the band gap and the permittivities, and pydefect 0.10.1 for the correction", "known_error": "Seventeen donors' levels were 0.19 eV from measured ones on average, but the six deeper than 0.1 eV were 0.4 off and the worst 1.7."}, "notes": ["Charges from +1 to −1 were calculated, in a supercell of 80 atoms whose images lie 11.7 Å apart. There, at one mean-value k-point, away from Γ, VASP relaxed eleven defect structures with PBEsol, and then, with r²SCAN+rVV10, the best at each charge that the defect held. A relaxation stops, often at its first step in the second functional, once it is predicted to gain under 4 meV more in the first or 8 meV in the second, and that gain is counted. One that runs out of steps may have up to 50 meV left. The size correction (after Kumagai and Oba) uses a static permittivity of 10.0 to 14.3 by axis. Of two sites it is on the one that is lowest at a charge of −1, by 0.03 eV in PBEsol. Its other charges were started only there, and on another site its levels may differ.", "VASP then ran DD-RSH-CAM on four of the defect's structures and on the perfect cell, with the atoms held. Those are the states that were stable in r²SCAN or might become so, and the hybrid hasn't tested any other charge. The valence-band top is the perfect cell's highest level, moved by r²SCAN's step from its k-point to the true top, and the gap of 2.5 eV is DD-RSH-CAM's by our DFT code. These values leave out spin–orbit coupling, which hardly changes the ground state's gap. DD-RSH-CAM's share of exact exchange falls from 100% at short range to 17% at long range, which is the inverse of the crystal's electronic permittivity, and is half way between at 0.4 Å.", "Only the nearest neighbours are listed, so longer bonds may be left out.", "The remaining notes are on the crystal's structure and ground state.", "The gap in r²SCAN+rVV10 is typically 20 to 30% too narrow, by our tests."], "caution": "Some of these results are doubtful; see the notes after them.", "values": {"host_band_gap_eV": 2.45, "stable_charges": [1, 0, -1], "transition_levels": [{"charges": "+1/0", "above_valence_band_eV": 1.34, "below_conduction_band_eV": 1.11}, {"charges": "0/-1", "above_valence_band_eV": 1.45, "below_conduction_band_eV": 1.0}]}, "structure": {"cell": {"a": 5.785, "b": 5.857, "c": 13.34, "alpha": 85.58, "beta": 86.12, "gamma": 89.84}, "sites": [["Sr", "2i", 0.2318, 0.4792, 0.106], ["Sr", "2i", 0.2682, 0.0162, 0.8939], ["Sb", "2i", 0.2295, 0.9635, 0.3688], ["Sb", "2i", 0.2735, 0.5975, 0.6318], ["S", "2i", 0.1599, 0.3813, 0.3772], ["S", "2i", 0.2186, 0.9615, 0.1909], ["S", "2i", 0.2809, 0.5278, 0.8093], ["S", "2i", 0.335, 0.0203, 0.6291], ["F", "2i", 0.0001, 0.2489, 0.9993], ["F", "2i", 0.5, 0.2516, 0.9992]], "relaxed_in": "r²SCAN+rVV10", "starting_structure": "a calculated one from the Open Quantum Materials Database"}, "ground_state": {"method": "r²SCAN+rVV10", "program": "our DFT code", "energy_above_hull_meV_per_atom": 0, "magnetic_order": "none"}, "notes_on_the_results": {"notes": ["As the Fermi level rises through the gap, the defect's charge goes from +1 to 0, then −1. (+1/0) lies 1.34 eV above the valence-band top and 1.11 eV below the conduction-band bottom. (0/−1) lies 1.45 eV above the valence-band top and 1.00 eV below the conduction-band bottom.", "Counting from the valence-band top, the study from r²SCAN+rVV10's energies, in HSE06's gap of 2.1 eV, has (+1/0) unsettled at 0.77 eV; (0/−1) at 1.17 eV. That puts (0/−1) 0.89 eV below HSE06's conduction-band bottom. That study's energy at a charge of 0 isn't plain r²SCAN's, whose self-interaction tends to spread a carrier. The trapped hole's energy is taken from its orbital, as calculated in the same structure without that carrier.", "At a charge of −1, it has 3 S at 2.45 to 2.71 Å, where Sb had 3 S at 2.38 to 2.52 Å. At a charge of 0, with one unpaired electron and 60% of the atoms' spin on one Sn and one S, it has 3 S at 2.38 to 2.52 Å, where Sb had 3 S at 2.38 to 2.52 Å. At a charge of +1, it has 4 S at 2.29 to 2.52 Å, where Sb had 3 S at 2.38 to 2.52 Å, and lies 1.5 Å off the site.", "With self-interaction taken out, the study in r²SCAN traps a hole 1.17 eV from the valence-band top, at a charge of 0. Methods can differ by half an eV or more on such a carrier, even on one structure.", "The charge 0 is stable by only 0.05 eV, which is within this method's error, so it may not be stable at all. In our tests on seven alkali halides, DD-RSH-CAM's gap was within 0.45 eV of the measured one in five, and 0.8 and 1.3 eV too wide in the two fluorides. So this gap may be too wide, and levels may lie nearer one edge or both than is given."]}, "run_times": {"this_property": ["Our DFT code, r²SCAN DFPT permittivity and Born charges with their ground state (20 atoms, 36 k-points, further k-points of its own for the field's response): 3.3 min on 16 vCPUs (Intel Xeon).", "Our DFT code, RPA@r²SCAN dielectric matrix at one q-point with its ground state (20 atoms, 2 k-points, 1,876 empty bands, 150 eV screening cutoff): 98 s on 16 vCPUs (Intel Xeon).", "Our DFT code, DD-RSH-CAM single point (20 atoms, 24 k-points): 2.0 min on 32 vCPUs (Intel Xeon).", "Our DFT code, DD-RSH-CAM's screened stand-in single point with band energies (20 atoms, 24 k-points, bands at 3 k-points): 2.5 min on 32 vCPUs (Intel Xeon).", "Our DFT code, r²SCAN single point (20 atoms, 24 k-points): 19 s on 4 vCPUs (AMD EPYC).", "Our DFT code, r²SCAN single point (20 atoms, 100 k-points): 16 s on 16 vCPUs (AMD EPYC).", "Our DFT code, r²SCAN single point with band energies, 3 runs (20 atoms, 24 k-points): from 8 s (bands at 15 k-points) to 13 s (bands at 70 k-points) on 16 vCPUs (AMD EPYC), summing to 33 s.", "Our DFT code, HSE06 single point with band energies (20 atoms, 24 k-points, bands at 3 k-points): 2.0 min on 32 vCPUs (Intel Xeon).", "Our DFT code, r²SCAN single point with band energies (20 atoms, 50 k-points, bands at 4 k-points): 13 s on 16 vCPUs (Intel Xeon).", "Our DFT code, r²SCAN DFPT Γ-point phonons, permittivity and Born charges with their ground state (20 atoms, 36 k-points, further k-points of its own for the field's response): 4.0 min on 16 vCPUs (Intel Xeon).", "pydefect, finite-size charge corrections, 21 runs: 1 to 5 s each on 4 vCPUs, summing to 53 s.", "Its runs, timed or not, include those on the perfect crystal, and the semilocal search for the defect's structures."]}}